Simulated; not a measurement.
{"material": "AgTaO₃/KSbO₃ on AgTaO₃(001)", "family": "junctions of perovskite oxides", "design": {"substrate": "AgTaO3", "face": "001", "first": "AgTaO3", "second": "KSbO3"}, "method": "PAW at 520 eV. Each layer is relaxed in r²SCAN as a strained bulk crystal. Its band edges are those of a dielectric-dependent hybrid, which is PBE0 with its share of exact exchange set once to the inverse of the layer's electronic permittivity in r²SCAN. r²SCAN adds the shifts from a finer k-mesh and from spin–orbit coupling. The potentials at the atoms of an r²SCAN superlattice line up the two layers, whose middles are held while the interfaces relax, and the barriers are the mean of its two interfaces'.", "check_against_measurements": {"summary": "The barrier for holes was compared with five measured junctions (Schafranek et al., 2011; Treske et al., 2015; Baniecki et al., 2017; Kim et al., 2019; Hoffmann et al., 2026), which are too few for a verdict. Two of the five are photoemission values that their authors think 0.3 and 0.4 eV too small, and two more junctions were left out since laboratories disagree. Its mean error was 0.58 eV in a value, more than the measured values' mean size of 0.34 eV, and 0.43 eV in a change between two junctions, which beats predicting no change (0.73 eV) only through one of the five. Two barriers calculated as 1.1 eV were measured as 0.16 and 0.30 eV, and one calculated as −0.54 eV as 0.15 eV. HSE06, which hadn't been chosen beforehand, did better on the same five, with 0.37 eV in a value and 0.16 eV in a change. The barrier for electrons did worse than predicting no change, with a mean error of 1.2 eV on six junctions, whose values were derived from valence offsets and gaps, or from tunnelling fits that their authors call underestimates (Kim et al., 2017 and 2019; Cho et al., 2021). Alloys and the gaps are unchecked.", "properties": {"barrier for holes": {"bar": "missed, with too few cases, an error in a change of 0.43 eV, against a bar of 0.35 and 0.73 for predicting no change, and an error in a value of 0.58 eV, against a bar of 0.17", "least_change_taken_as_resolved": "0.75 eV"}}, "failed": {"barrier for electrons": "an error in a change of 0.83 eV, against a bar of 0.13 and 0.27 for predicting no change"}}, "no_result": "A layer has next to no gap in r²SCAN, so it has no permittivity to set the hybrid by.", "run_times": ["r²SCAN relaxation of a strained layer in the DFT code, 4 runs (20 atoms): 20 to 43 s each on 16 vCPUs (AMD EPYC, Intel Xeon).", "r²SCAN bands and permittivity of a strained layer in the DFT code (20 atoms): 118 s on 16 vCPUs (Intel Xeon).", "r²SCAN bands and permittivity of a strained layer in the DFT code, with no result: 22 s on 16 vCPUs (Intel Xeon).", "r²SCAN relaxation of the superlattice (120 atoms): 309 s on 16 vCPUs (AMD EPYC)."]}